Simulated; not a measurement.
{"property": "XPS core-level shifts at a defect", "host": "zinc-blende GaP", "formula": "GaP", "space_group": "F-43m", "defect": "Mo on a site of Ga", "symbol": "Mo_Ga(-1)", "charge": -1, "series": ["Core-level shifts of the host's atoms around a guest on a site of Ga in zinc-blende GaP"], "method": "Every value is calculated by DFT, and not measured, in the plane-wave PAW program VASP 6.6.1. The cell has 216 sites, on a lattice from r²SCAN in our DFT code, with one mean-value k-point, a cutoff of 410 eV, a finer grid for the density than usual and the PAW files Ga_GW, Mo_sv and P_GW. The Ga that gets a hole has Ga_d_GW instead, whose d shell is in the valence, both with the hole and without, but not in the relaxation or the table of atoms. The start is the lowest state of this charge in an earlier search of many sites, shapes and spins, in r²SCAN and HSE06. Its relaxation is in the meta-GGA r²SCAN, as a closed shell. That state's bonds, charges and core levels are used to choose at most three atoms, within 5.5 Å of the defect. On that structure, r²SCAN, the screened hybrid HSE06 and the GGA PBEsol give each one's binding energy as the difference of two total energies (ΔSCF), without and with a whole core hole. Its electron leaves the cell, the valence electrons relax, and the atoms and the other core electrons are held. The hole has no spin, and there is no spin–orbit coupling. Such an energy holds a constant of the PAW file, so only its shift is given, from a reference in the same supercell. Our own code aligns each cell with the perfect one by its far atoms' core levels, and takes out the potential of a charged defect's images, as Kumagai and Oba's point charges (Phys. Rev. B 89, 195205) in the crystal's calculated static permittivity. Bader charges are from critic2, with the smooth valence density summed in the whole density's basins, so they can differ from all-electron ones. The warm-ups start from neutral atoms' density, which in a charged cell draws a harmless warning from VASP's mixer (BRMIX).", "definitions": "A positive shift is to a higher binding energy. It's that between two peaks of one sample, with one Fermi level, in the limit of few defects. A defect that moves the Fermi level also moves all the peaks together, which isn't counted. A charged defect's own potential is counted, with no screening by free carriers or by a nearby defect of the other sign. The initial-state part is from the Kohn–Sham core level in the ground state, and the screening part is the rest, which is negative where the electrons screen the hole better than at the reference. The final state is the one that an SCF with a closed shell reached, and there are no satellites, widths or intensities. Few atoms lie beside a dilute defect, so a shift doesn't show that its peak could be seen. A small v is a vacancy.", "lab_check": "This method missed its lab check, whose mark was a mean miss of 25%. On 36 shifts of a host's atom with one or two known bonds changed, r²SCAN's mean miss was 0.63 eV, or 56% of the measured shifts' mean size (59% in HSE06 and 52% in PBEsol). Of the 34 that were measured at 0.3 eV or more, it gave 33 the right sign and 1 almost no shift, but it gave the smaller shift of Si–H in silicon the wrong sign. All are lines of O, C, Si, Ge or As, so no metal's line was checked, and none was measured at a lone defect in a bulk crystal. They are of the same bond at a surface, at an interface or in a film, where its strain, screening and charge differ. Our shift was too large in 13 of the 14 where our defect was charged (mostly O–H), and too small in 15 of the 22 where it was neutral. On 6 shifts between two forms of a guest, mostly in heavily doped or implanted samples, r²SCAN's mean miss was 2.55 eV (89%), with every sign right. Most of that miss is from two shifts in SiO₂ between forms of opposite charge, which it made about 2.5 times too large.", "known_error": "In our tests in r²SCAN, a cell about twice as large moved 35 shifts at 16 charged defects by a mean 0.02 eV (1.5% of their mean size) and at most 0.08, and 12 shifts at 6 neutral ones by a mean 0.04 eV (6%) and at most 0.15, at a deep defect in silicon. A cutoff of 600 eV with harder PAW files for the light elements moved 20 shifts by a mean 0.01 eV (0.7%). Like atoms' core levels in the perfect cells differ by up to 0.04 eV, and mostly by under 0.01, so a shift of under 0.1 eV means little. Searching 47 defects again, with three times the random moves, found a state that was over 0.1 eV lower at 5 of their 154 stable charges (3%), all in oxides.", "notes": ["Mo's own line isn't given, as this defect is the reference for Mo's other forms in this crystal.", "With one k-point, atoms that should be alike beside a deep defect in silicon can differ in their places and shifts, and the most shifted of them is the one given. This host has shown the same error.", "In our tests on a few gas molecules, the frozen core of this PAW file for P made P 2p shifts about 8% larger than all-electron ΔSCF's in PySCF."], "lines": [{"line": "P 2p", "atom": "P5", "which": "the P whose bonds the defect changes most, or one of several such, which is on or near a site of its own, 2.3 Å from the nearest part of the defect", "neighbours_in_r²SCAN": "1 Mo at 2.34 Å and 3 Ga at 2.36 Å", "Bader_charge_in_r²SCAN_e": -0.79, "against": "the line of P in the perfect crystal", "shift_eV": {"r²SCAN": -0.57, "HSE06": -0.61, "PBEsol": -0.51}, "agreement_between_methods": "The three methods agree on the sign. They span 0.10 eV, or 18% of their mean size.", "parts_in_r²SCAN_eV": {"initial_state": -0.57, "screening": 0.0}, "alignment_and_images_included_in_r²SCAN_eV": -0.19, "reference_sites_in_r²SCAN": [{"neighbours": "4 Ga at 2.36 Å", "Bader_charge_e": -0.8}]}, {"line": "Ga 2p", "atom": "Ga10", "which": "of the Ga at and around the defect, the one with the largest initial-state shift, which is on or near a site of its own, 3.8 Å from the nearest part of the defect", "neighbours_in_r²SCAN": "4 P at 2.36 to 2.37 Å", "Bader_charge_in_r²SCAN_e": 0.77, "against": "the line of Ga in the perfect crystal", "shift_eV": {"r²SCAN": -0.47, "HSE06": -0.46, "PBEsol": -0.45}, "agreement_between_methods": "The three methods agree on the sign. They span 0.02 eV, or 4% of their mean size.", "parts_in_r²SCAN_eV": {"initial_state": -0.36, "screening": -0.11}, "alignment_and_images_included_in_r²SCAN_eV": -0.19, "reference_sites_in_r²SCAN": [{"neighbours": "4 P at 2.36 Å", "Bader_charge_e": 0.8}]}], "structure_in_r²SCAN": {"shape": "One Mo lies on a 4-fold site of Ga, with 4 P at 2.33 to 2.34 Å.", "largest_force_eV_per_Å": 0.01, "triplet_above_the_closed_shell_at_this_structure_and_k_point_eV": 0.6, "nearest_and_most_shifted_atoms": {"columns": "atom, x, y and z (Å from the defect's middle), Bader charge (e), and initial-state shift (eV; Ga 2p and P 2p) from its own site in the perfect crystal, or for one of the defect's own atoms from its reference. The initial-state shifts of Ga are rough here, with the d shell frozen, which has moved them by up to 0.6 eV, or more than their size", "rows": ["Mo1 0.000 0.000 0.000 +0.76 –", "P2 -1.340 -1.348 1.348 -0.78 -0.55", "P3 1.348 -1.348 -1.341 -0.78 -0.55", "P4 1.348 1.341 1.348 -0.78 -0.55", "P5 -1.349 1.348 -1.348 -0.79 -0.57", "Ga6 -0.011 2.721 -2.721 +0.77 -0.37", "Ga7 0.017 2.718 2.725 +0.77 -0.38", "Ga8 2.725 2.719 0.017 +0.77 -0.38", "Ga9 -2.719 -0.018 2.724 +0.77 -0.38", "Ga10 2.725 -0.018 -2.719 +0.77 -0.38", "Ga11 -2.722 0.011 -2.722 +0.77 -0.37", "Ga12 -2.718 -2.725 0.017 +0.77 -0.38", "Ga13 -2.722 2.722 -0.011 +0.77 -0.37", "Ga14 0.017 -2.725 -2.719 +0.77 -0.38", "Ga15 2.725 -2.725 -0.012 +0.77 -0.37", "Ga16 2.725 0.012 2.725 +0.77 -0.37"]}, "primitive_cell_Å": ["2.7260 -2.7260 0.0000", "-2.7260 0.0000 -2.7260", "2.7260 2.7260 0.0000"], "supercell_matrix": [[-3, -6, -3], [-3, 0, 3], [-3, 0, -3]], "nearest_image_Å": 16.4}, "run_times": ["r²SCAN relaxation in VASP, with core levels and a triplet's single point (216 atoms): 1,732 s on 16 vCPUs (AMD EPYC).", "r²SCAN relaxation of the perfect cell in VASP, with core levels (216 atoms): 505 s on 16 vCPUs (AMD EPYC).", "r²SCAN single point in VASP, and its Bader charges in critic2, 2 runs (216 atoms): 823 to 1,017 s each on 16 vCPUs (AMD EPYC).", "r²SCAN single points without a core hole and with each, in VASP, from a semilocal warm-up, 4 runs (216 atoms): 734 to 1,486 s each on 16 vCPUs (AMD EPYC, Intel Xeon).", "HSE06 single point without a core hole, in VASP, from a semilocal warm-up, 4 runs (216 atoms): 2,041 to 2,449 s each on 16 vCPUs (AMD EPYC).", "HSE06 single point with a core hole, in VASP, from a semilocal warm-up, 4 runs (216 atoms): 1,397 to 2,580 s each on 16 vCPUs (AMD EPYC, Intel Xeon).", "PBEsol single points without a core hole and with each, in VASP, from a semilocal warm-up, 4 runs (216 atoms): 366 to 767 s each on 16 vCPUs (AMD EPYC).", "PBEsol single point without a core hole, in VASP, from a semilocal warm-up (216 atoms): 176 s on 16 vCPUs (Intel Xeon)."]}